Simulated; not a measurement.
{"formula": "GdY3V4O16", "space_group": "C222", "property": "Mössbauer parameters", "of": {"nucleus": "155Gd"}, "method": {"name": "r²SCAN", "program": "dft", "known_error": "In our tests its isomer shifts missed 17 measured ones by 0.02 mm/s on average, of a range of 0.7."}, "notes": ["The parameters are for atoms at rest. Velocities are for the γ ray of 86.5 keV. The coupling is eQVzz, for the ground level's tabulated quadrupole moment Q of +1270 mb (Stone, IAEA, INDC(NDS)-0833, 2021).", "The isomer shift is against a source in SmPd₃, from the density at the nucleus by a straight line that is fitted to the measured shifts of 17 sites. Thirteen of those sites are in closely related silicides, and none is in an oxide. In our tests on three metals, Vzz was 0.4 to 1.6 times the measured one.", "Spin–orbit coupling is left out, which can move the gradients at and beside Gd. In our tests it moved some heavy elements' by next to nothing, and Bi's in Bi₂Se₃ by over half.", "The gradients are those of the magnetic state, whose order, uneven filling of the orbitals or slight distortion can give a site a gradient or an asymmetry that the structure's symmetry forbids.", "The remaining notes are on the crystal's structure and ground state.", "In a wide-gap oxide of Ti, V, Nb, Ta, Mo or W, the gap in r²SCAN is typically 0 to 15% below the measured edge of absorption, by our tests.", "r²SCAN can choose the wrong magnetic order, or give one to a crystal that really has none."], "caution": "The crystal's structure or ground state is in some doubt; see the notes after the results.", "structure": {"cell": {"a": 6.298, "b": 10.111, "c": 10.114}, "sites": [["Gd", "2a", 0, 0, 0], ["Y", "2c", 0.5, 0, 0.5], ["Y", "4k", 0.25, 0.25, 0.2511], ["V", "2b", 0, 0.5, 0], ["V", "2d", 0, 0, 0.5], ["V", "4k", 0.25, 0.25, 0.7475], ["O", "8l", 0.0759, 0.1591, 0.8394], ["O", "8l", 0.0763, 0.3421, 0.6564], ["O", "8l", 0.1717, 0.4076, 0.0923], ["O", "8l", 0.1733, 0.0918, 0.4081]], "relaxed_in": "r²SCAN", "starting_structure": "a calculated one from the Materials Project"}, "values": {"sites": {"Gd": {"isomer_shift_mm_per_s": 0.59, "quadrupole_coupling_mm_per_s": 2.95, "Vzz_1e21_V_per_m2": 6.69, "asymmetry": 0.17, "Vzz_axis": "along a"}}}, "ground_state": {"method": "r²SCAN", "program": "dft", "energy_above_hull_meV_per_atom": 1, "magnetic_order": "ferromagnetic", "kind_of_order_is_decided_in_this_method": false}, "notes_on_the_results": {"notes": ["No hyperfine field is given, since in our tests at Eu and Gd its contact part was 3 to 8 times the whole measured field.", "The remaining notes are on the crystal's structure and ground state.", "The magnetic order is undecided, since the lowest states are too close to rank with confidence."]}, "run_times": {"this_property": ["r²SCAN single point with electric field gradients (24 atoms, 128 k-points, spin-polarised): 81 s on 16 vCPUs (Intel Xeon)."]}}